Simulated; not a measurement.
{"step": "CH3CH(CH3)NCCH3* → CH3C(CH3)NCCH3* + H*", "face": "Ni₂Al₃(10-11)", "about": "Part of a network of reactions for the thermal atomic layer deposition of Ni2Al3 on itself. The slab was cut from the crystal at rev-vdW-DF2's lattice (a = 4.023, c = 4.895 Å), and is 8.5 Å thick, with its lowest 56% of atoms held and Al outermost. In rev-vdW-DF2 it had the lowest surface energy of 27 endings of 9 low-index faces that aren't polar, each in its smallest cell, at chemical potentials midway between those of the film's equilibria with its two neighbouring solids. In rev-vdW-DF2's tests of this slab with Cl, CO and an adatom, a finer k-mesh than the energies' moved an energy of adsorption by up to 0.01 eV (0.9%), a wider cell (where the site was the same) by 0.01 eV (0.9%), and more held layers by 0.04 eV (2.9%), where the percentages are of those energies' mean size.", "method": "Plane-wave PAW DFT in our DFT code. rev-vdW-DF2 made the structures and vibrations, from starts that learned potentials proposed, and r²SCAN+rVV10, optB88-vdW and RPBE are single points on those structures. optB88-vdW is close kin to rev-vdW-DF2, so their agreement shows little, and RPBE has no dispersion, so it binds large fragments too weakly. A star marks what is adsorbed. Each fragment is alone in its cell on a clean face, where a film that grows is crowded and rough. Energies are electronic, with no zero-point energy unless they say so. The slab is Al60Ni30, with its lowest 50 atoms held, in a cell of 1.21 nm² by 27.5 Å, with a dipole correction. Its k-mesh is 2×2 shifted for structures and 3×3 for energies, which are extrapolated from a Gaussian smearing of 0.2 eV. Each energy had a search for lower electronic states. rev-vdW-DF2's also tested for a magnet, and the other methods have spin only where it found one. Wavenumbers are with the slab held still, so by the reduced mass the stretch of a bond to one of its atoms is too low, by up to about half where that atom is much the lighter. Reactants and products are each at their lowest found, and apart, from runs that aren't among those timed here. Atoms count as bonded within 1.22 times the sum of their covalent radii plus 0.1 Å, and hollows of different stacking aren't told apart.", "search": "The learned potential PET-MAD began 18 scans and 40 guesses with the bonds half made, and refined the lowest, which it also tried at 24 other places. Another learned potential climbed from 32 copies of the lowest tops. DFT tried 3 of the lowest paths, and a lower one may exist. Moves between sites and conformers are taken to be faster than the step. One calculator jumped between all these structures, which is the likely cause of any warning on its trajectory's energy.", "known_errors": ["Against 15 barriers of small molecules on Ru, Rh, Ir and NiAl, derived from measurements (three are those of functionals that match molecular beams, one of them RPBE), the mean absolute error was 0.41 eV (46% of the mean size) in rev-vdW-DF2, 0.50 (55%) in r²SCAN+rVV10, 0.35 (39%) in optB88-vdW and 0.16 (18%) in RPBE. On average rev-vdW-DF2 put the 7 from the gas 0.56 eV (77%) too low, the 5 splittings on the surface 0.29 eV (31%) too low and the 3 recombinations 0.28 eV (22%) too high. In rev-vdW-DF2, 29 differences between them of over 0.2 eV (0.87 on average) were 58% off, and 86% had the right sign. So rev-vdW-DF2 missed our pass mark (0.2 eV and 25%, with differences under 50% off and 85% right in sign). RPBE met it. Trends between faces are barely tested. No measured case had a halogen, a precursor or a large ligand, or was on Mo or a silicide.", "A random 162 steps were searched again on PET-MAD alone, about three times as hard and from another seed. In rev-vdW-DF2 its top was over 0.1 eV lower (about 14% of a typical barrier) in 24, and that much higher in 11. Only 10 of the lower ones were converged saddles that lead to the products, and those were at most 0.5 eV lower.", "As a test of the program alone, VASP made r²SCAN+rVV10 single points on the same structures for 1099 steps of smaller fragments without spin. Its barriers differed from our DFT code's by a mean 0.004 eV (0.6% of their mean size), and by at most 0.03."], "outcome": "The top is a saddle that was converged on DFT's forces, with a negative curvature along its mode. DFT relaxations from its two sides gave the structures before and after it. Those could stop at 0.05 eV/Å, so either may be a shelf and no true minimum.", "top_above_the_reactants_eV": {"rev-vdW-DF2": 1.18, "r²SCAN+rVV10": 1.27, "optB88-vdW": 1.19, "RPBE": 1.15, "range": "0.12 eV, 10% of their mean size (0.09 eV without RPBE)"}, "reaction_energy_eV": {"rev-vdW-DF2": 0.39, "r²SCAN+rVV10": 0.5, "optB88-vdW": 0.35, "RPBE": 0.21, "range": "0.29 eV, 80% of their mean size (0.15 eV without RPBE)", "signs": "agree"}, "rates": {"about": "By transition-state theory, at kT/h over the highest in free energy of the top and the two sides, with no tunnelling, diffusion or count of equivalent paths. Where two fragments meet, a constant is per site, and is to be multiplied by both coverages. The adsorbate's atoms vibrate harmonically on a rigid slab, with imaginary modes and those under 50 cm⁻¹ raised to that, which understates the entropy of what is loosely bound.", "°C": [200, 300, 400], "forward": {"rev-vdW-DF2_zero_point_change_to_the_top_eV": -0.16, "rev-vdW-DF2_prefactor_over_the_top_at_300_°C_per_s": "1.4e+13", "log10_rate_constant_per_s": {"rev-vdW-DF2": [2.2, 4.1, 5.5], "r²SCAN+rVV10": [1.3, 3.4, 4.9], "optB88-vdW": [2.1, 4.1, 5.5], "RPBE": [2.6, 4.5, 5.8], "range": [1.3, 1.1, 0.9], "range_without_RPBE": [0.9, 0.7, 0.6]}}, "backward": {"rev-vdW-DF2_zero_point_change_to_the_top_eV": 0.0, "rev-vdW-DF2_prefactor_over_the_top_at_300_°C_per_s": "5.1e+12", "log10_rate_constant_per_s": {"rev-vdW-DF2": [4.3, 5.8, 6.8], "r²SCAN+rVV10": [4.6, 6.0, 7.0], "optB88-vdW": [3.7, 5.3, 6.4], "RPBE": [2.7, 4.5, 5.7], "range": [1.9, 1.5, 1.3], "range_without_RPBE": [0.9, 0.7, 0.6]}}}, "in_rev-vdW-DF2": {"apart": {"CH3CH(CH3)NCCH3*": "C to 2 Al; N to 2 Al", "CH3C(CH3)NCCH3*": "C to 1 Al (×2); N to 1 Al", "H*": "H to 1 Al"}, "along_the_path": {"before": {"eV_against_the_top_on_the_structures_mesh": -1.13, "parting_C7–H8_Å": 1.11, "bonded": "C to 2 Al; N to 2 Al"}, "top": {"eV_against_the_top_on_the_structures_mesh": 0.0, "parting_C7–H8_Å": 1.62, "bonded": "C to 2 Al; N to 1 Al; H to 1 Al"}, "after": {"eV_against_the_top_on_the_structures_mesh": -0.34, "parting_C7–H8_Å": 2.65, "bonded": "C to 2 Al; N to 1 Al; H to 1 Al"}}, "at_the_top": {"bonds_to_the_slab_Å": {"C5–Al(s)": [1.99, 2.1], "N6–Al(s)": [1.98], "H8–Al(s)": [1.69]}, "own_bonds_Å": {"C1–C5": 1.54, "C5–N6": 1.47, "N6–C7": 1.35, "C7–C9": 1.51, "C7–C13": 1.51}, "bader_charge_e": -2.26, "bader_charges_e": {"C1": 0.02, "C5": -0.91, "N6": -1.37, "C7": 0.49, "C9": 0.02, "C13": 0.03}, "work_function_eV": {"clean": 3.87, "with_it": 3.44}, "largest_move_of_a_slab_atom_Å": 0.5, "wavenumbers_cm-1": "577i 87 110 124 151 155 204 214 235 246 324 355 391 430 468 621 687 724 808 877 912 968 994 1001 1047 1065 1099 1229 1335 1342 1343 1353 1402 1407 1410 1434 1444 1459 1558 2881 2913 2932 2939 2956 2968 3007 3014 3035", "structure_Å": "C1 0.00 0.00 2.69; H2 -0.94 0.04 3.27; H3 0.83 0.17 3.39; H4 0.12 -1.04 2.33; C5 -0.07 0.96 1.49; N6 -0.69 2.27 1.75; C7 -0.15 3.13 2.64; H8 0.92 4.02 1.82; C9 -1.03 4.27 3.11; H10 -1.65 3.91 3.94; H11 -1.72 4.60 2.31; H12 -0.43 5.12 3.45; C13 0.89 2.70 3.65; H14 1.34 3.59 4.10; H15 1.68 2.10 3.18; H16 0.42 2.11 4.45; Al(s) 1.54 0.86 0.13; Al(s) -1.05 0.07 0.00; Al(s) -1.71 2.82 0.15; Al(s) 1.08 3.72 0.17"}}, "run_times": ["a search for a fragment's poses with the learned potential PET-MAD (106 atoms): 731 s on 16 vCPUs (AMD EPYC).", "a search for a step's saddles with the learned potential PET-MAD (106 atoms): 874 s on 16 vCPUs (AMD EPYC).", "rev-vdW-DF2 search for a saddle and its ends in our DFT code, with the learned potential PET-MAD choosing the steps (106 atoms): 780 s on 16 vCPUs (AMD EPYC).", "rev-vdW-DF2 relaxation of a slab in our DFT code (90 atoms): 31 s on 16 vCPUs (AMD EPYC).", "rev-vdW-DF2 single point on a slab in our DFT code, with a search for lower electronic states, 3 runs (90 to 106 atoms): 22 to 652 s each on 16 vCPUs (AMD EPYC, Intel Xeon).", "r²SCAN+rVV10 single point on a slab in our DFT code, with a search for lower electronic states, 2 runs (90 to 106 atoms): 209 to 232 s each on 16 vCPUs (AMD EPYC, Intel Xeon).", "optB88-vdW single point on a slab in our DFT code, with a search for lower electronic states, 2 runs (90 to 106 atoms): 48 to 123 s each on 16 vCPUs (AMD EPYC, Intel Xeon).", "RPBE single point on a slab in our DFT code, with a search for lower electronic states, 2 runs (90 to 106 atoms): 45 to 205 s each on 16 vCPUs (AMD EPYC, Intel Xeon).", "searches for saddles and their ends with a learned potential, and not DFT (106 atoms): 25 s on one shared H100.", "rev-vdW-DF2 force constants of an adsorbate by finite differences in our DFT code, 3 runs (106 atoms): 469 to 1,311 s each on 16 vCPUs (AMD EPYC, Intel Xeon)."]}